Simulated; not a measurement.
{"series": "insertion in a surface bond, as the site's atoms change (reaction: GeCl₂(g) + Cl* → GeCl₃*; crystal: Si; face: (001)-2×1; cover of the other sites: Cl)", "what_changes": "the site's atoms", "about": "These values are gathered from the members' own records, and the series may have further members that aren't given here. A pair of members is compared in the methods that have both. The methods disagree on it if two put it in opposite orders, each by more than any stated margin, and it's otherwise too close to tell if one is within that margin. Signs are counted likewise. A percentage is null where the mean size is within the margin. Agreement between methods doesn't show that they're right.", "quantities": [{"quantity": "the barrier from the lowest earlier minimum on the surface to the saddle, in eV", "methods_and_checks": ["Plane-wave PAW DFT on slabs in VASP 6.6.1, with no zero-point terms. A learned potential proposed the structures, r²SCAN+rVV10 converged them, and any other method is a single point on those. This sort of step hasn't been checked against measurements. Where 17 of our saddles' energies from the gas were set against experiments, mostly for small molecules on silicon and metals, r²SCAN+rVV10 was off by 0.38 eV on average (70% of their mean size), and too low in 16. On the same structures the error was 0.30 eV (55%) in rev-vdW-DF2, 0.28 eV (51%) in RPBE. These checks, and any counts of repeated searches, are from calculations in our DFT code, another code. On our DFT code's structures for 81 cases, VASP's barriers and energies differed from that code's by a mean 0.016 eV in r²SCAN+rVV10 (1.4% of their mean size), by 0.009 eV or less in HSE06-D3(BJ) and RPBE (under 1%), and by 0.031 eV in rev-vdW-DF2 (3%). In the 38 quickest of 64 cases that were repeated whole, r²SCAN+rVV10's values differed by a median 0.013 eV (1%). But three of those searches ended with another path or site, and had values up to fourfold, or 1.5 eV, apart. RPBE has no dispersion term, so can put a state that dispersion binds, as it does a large adsorbed molecule, far too high. The methods' agreement is therefore also counted without it. A value “on a cluster” is a hybrid's on the slab, corrected to the named method on a cluster that is cut from it, and so isn't independent of that hybrid's."], "members": [{"member": "at a surface Ge atom next to Si", "r²SCAN+rVV10": 0.61, "CCSD(T) on a cluster": 0.82, "HSE06-D3(BJ)": 0.69, "rev-vdW-DF2": 0.64, "RPBE": 1.11, "ωB97M-V on a cluster": 0.86}, {"member": "at a surface Si atom", "r²SCAN+rVV10": 0.84, "CCSD(T) on a cluster": 1.06, "HSE06-D3(BJ)": 0.9, "rev-vdW-DF2": 0.87, "RPBE": 1.43, "ωB97M-V on a cluster": 1.11}], "agreement": {"margin": 0.03, "all methods but CCSD(T) on a cluster and RPBE and ωB97M-V on a cluster": {"on_each_member's_sign": {"agree": 2, "disagree": 0}, "on_each_pair's_order": {"agree": 1, "disagree": 0}}, "all methods": {"on_each_member's_sign": {"agree": 2, "disagree": 0}, "on_each_pair's_order": {"agree": 1, "disagree": 0}}, "HSE06-D3(BJ) against r²SCAN+rVV10": {"on_each_member's_sign": {"agree": 2, "disagree": 0}, "on_each_pair's_order": {"agree": 1, "disagree": 0}, "mean_difference": 0.07, "mean_absolute_difference_as_percent_of_the_mean_size": 9.7, "mean_absolute_difference_in_changes_between_members_as_percent_of_their_mean_size": 8.7}, "rev-vdW-DF2 against r²SCAN+rVV10": {"on_each_member's_sign": {"agree": 2, "disagree": 0}, "on_each_pair's_order": {"agree": 1, "disagree": 0}, "mean_difference": 0.03, "mean_absolute_difference_as_percent_of_the_mean_size": 4.1, "mean_absolute_difference_in_changes_between_members_as_percent_of_their_mean_size": 0.0}, "CCSD(T) on a cluster against r²SCAN+rVV10": {"on_each_member's_sign": {"agree": 2, "disagree": 0}, "on_each_pair's_order": {"agree": 1, "disagree": 0}, "mean_difference": 0.215, "mean_absolute_difference_as_percent_of_the_mean_size": 29.7, "mean_absolute_difference_in_changes_between_members_as_percent_of_their_mean_size": 4.3}, "RPBE against r²SCAN+rVV10": {"on_each_member's_sign": {"agree": 2, "disagree": 0}, "on_each_pair's_order": {"agree": 1, "disagree": 0}, "mean_difference": 0.545, "mean_absolute_difference_as_percent_of_the_mean_size": 75.2, "mean_absolute_difference_in_changes_between_members_as_percent_of_their_mean_size": 39.1}, "ωB97M-V on a cluster against r²SCAN+rVV10": {"on_each_member's_sign": {"agree": 2, "disagree": 0}, "on_each_pair's_order": {"agree": 1, "disagree": 0}, "mean_difference": 0.26, "mean_absolute_difference_as_percent_of_the_mean_size": 35.9, "mean_absolute_difference_in_changes_between_members_as_percent_of_their_mean_size": 8.7}}}, {"quantity": "the largest rise on the whole way from the reactants to the products, any desorption included, in eV", "methods_and_checks": ["Plane-wave PAW DFT on slabs in VASP 6.6.1, with no zero-point terms. A learned potential proposed the structures, r²SCAN+rVV10 converged them, and any other method is a single point on those. This sort of step hasn't been checked against measurements. Where 17 of our saddles' energies from the gas were set against experiments, mostly for small molecules on silicon and metals, r²SCAN+rVV10 was off by 0.38 eV on average (70% of their mean size), and too low in 16. On the same structures the error was 0.30 eV (55%) in rev-vdW-DF2, 0.28 eV (51%) in RPBE. These checks, and any counts of repeated searches, are from calculations in our DFT code, another code. On our DFT code's structures for 81 cases, VASP's barriers and energies differed from that code's by a mean 0.016 eV in r²SCAN+rVV10 (1.4% of their mean size), by 0.009 eV or less in HSE06-D3(BJ) and RPBE (under 1%), and by 0.031 eV in rev-vdW-DF2 (3%). In the 38 quickest of 64 cases that were repeated whole, r²SCAN+rVV10's values differed by a median 0.013 eV (1%). But three of those searches ended with another path or site, and had values up to fourfold, or 1.5 eV, apart. RPBE has no dispersion term, so can put a state that dispersion binds, as it does a large adsorbed molecule, far too high. The methods' agreement is therefore also counted without it. A value “on a cluster” is a hybrid's on the slab, corrected to the named method on a cluster that is cut from it, and so isn't independent of that hybrid's."], "members": [{"member": "at a surface Ge atom next to Si", "r²SCAN+rVV10": 0.61, "CCSD(T) on a cluster": 0.82, "HSE06-D3(BJ)": 0.69, "rev-vdW-DF2": 0.64, "RPBE": 1.26, "ωB97M-V on a cluster": 0.86}, {"member": "at a surface Si atom", "r²SCAN+rVV10": 0.84, "CCSD(T) on a cluster": 1.06, "HSE06-D3(BJ)": 0.9, "rev-vdW-DF2": 0.87, "RPBE": 1.58, "ωB97M-V on a cluster": 1.11}], "agreement": {"margin": 0.03, "all methods but CCSD(T) on a cluster and RPBE and ωB97M-V on a cluster": {"on_each_member's_sign": {"agree": 2, "disagree": 0}, "on_each_pair's_order": {"agree": 1, "disagree": 0}}, "all methods": {"on_each_member's_sign": {"agree": 2, "disagree": 0}, "on_each_pair's_order": {"agree": 1, "disagree": 0}}, "HSE06-D3(BJ) against r²SCAN+rVV10": {"on_each_member's_sign": {"agree": 2, "disagree": 0}, "on_each_pair's_order": {"agree": 1, "disagree": 0}, "mean_difference": 0.07, "mean_absolute_difference_as_percent_of_the_mean_size": 9.7, "mean_absolute_difference_in_changes_between_members_as_percent_of_their_mean_size": 8.7}, "rev-vdW-DF2 against r²SCAN+rVV10": {"on_each_member's_sign": {"agree": 2, "disagree": 0}, "on_each_pair's_order": {"agree": 1, "disagree": 0}, "mean_difference": 0.03, "mean_absolute_difference_as_percent_of_the_mean_size": 4.1, "mean_absolute_difference_in_changes_between_members_as_percent_of_their_mean_size": 0.0}, "CCSD(T) on a cluster against r²SCAN+rVV10": {"on_each_member's_sign": {"agree": 2, "disagree": 0}, "on_each_pair's_order": {"agree": 1, "disagree": 0}, "mean_difference": 0.215, "mean_absolute_difference_as_percent_of_the_mean_size": 29.7, "mean_absolute_difference_in_changes_between_members_as_percent_of_their_mean_size": 4.3}, "RPBE against r²SCAN+rVV10": {"on_each_member's_sign": {"agree": 2, "disagree": 0}, "on_each_pair's_order": {"agree": 1, "disagree": 0}, "mean_difference": 0.695, "mean_absolute_difference_as_percent_of_the_mean_size": 95.9, "mean_absolute_difference_in_changes_between_members_as_percent_of_their_mean_size": 39.1}, "ωB97M-V on a cluster against r²SCAN+rVV10": {"on_each_member's_sign": {"agree": 2, "disagree": 0}, "on_each_pair's_order": {"agree": 1, "disagree": 0}, "mean_difference": 0.26, "mean_absolute_difference_as_percent_of_the_mean_size": 35.9, "mean_absolute_difference_in_changes_between_members_as_percent_of_their_mean_size": 8.7}}}, {"quantity": "the saddle's energy from the gas, in eV", "methods_and_checks": ["Plane-wave PAW DFT on slabs in VASP 6.6.1, with no zero-point terms. A learned potential proposed the structures, r²SCAN+rVV10 converged them, and any other method is a single point on those. This sort of step hasn't been checked against measurements. Where 17 of our saddles' energies from the gas were set against experiments, mostly for small molecules on silicon and metals, r²SCAN+rVV10 was off by 0.38 eV on average (70% of their mean size), and too low in 16. On the same structures the error was 0.30 eV (55%) in rev-vdW-DF2, 0.28 eV (51%) in RPBE. These checks, and any counts of repeated searches, are from calculations in our DFT code, another code. On our DFT code's structures for 81 cases, VASP's barriers and energies differed from that code's by a mean 0.016 eV in r²SCAN+rVV10 (1.4% of their mean size), by 0.009 eV or less in HSE06-D3(BJ) and RPBE (under 1%), and by 0.031 eV in rev-vdW-DF2 (3%). In the 38 quickest of 64 cases that were repeated whole, r²SCAN+rVV10's values differed by a median 0.013 eV (1%). But three of those searches ended with another path or site, and had values up to fourfold, or 1.5 eV, apart. RPBE has no dispersion term, so can put a state that dispersion binds, as it does a large adsorbed molecule, far too high. The methods' agreement is therefore also counted without it. A value “on a cluster” is a hybrid's on the slab, corrected to the named method on a cluster that is cut from it, and so isn't independent of that hybrid's."], "members": [{"member": "at a surface Ge atom next to Si", "r²SCAN+rVV10": 0.22, "CCSD(T) on a cluster": 0.43, "HSE06-D3(BJ)": 0.22, "rev-vdW-DF2": 0.28, "RPBE": 1.26, "ωB97M-V on a cluster": 0.44}, {"member": "at a surface Si atom", "r²SCAN+rVV10": 0.5, "CCSD(T) on a cluster": 0.68, "HSE06-D3(BJ)": 0.46, "rev-vdW-DF2": 0.56, "RPBE": 1.58, "ωB97M-V on a cluster": 0.71}], "agreement": {"margin": 0.03, "all methods but CCSD(T) on a cluster and RPBE and ωB97M-V on a cluster": {"on_each_member's_sign": {"agree": 2, "disagree": 0}, "on_each_pair's_order": {"agree": 1, "disagree": 0}}, "all methods": {"on_each_member's_sign": {"agree": 2, "disagree": 0}, "on_each_pair's_order": {"agree": 1, "disagree": 0}}, "HSE06-D3(BJ) against r²SCAN+rVV10": {"on_each_member's_sign": {"agree": 2, "disagree": 0}, "on_each_pair's_order": {"agree": 1, "disagree": 0}, "mean_difference": -0.02, "mean_absolute_difference_as_percent_of_the_mean_size": 5.6, "mean_absolute_difference_in_changes_between_members_as_percent_of_their_mean_size": 14.3}, "rev-vdW-DF2 against r²SCAN+rVV10": {"on_each_member's_sign": {"agree": 2, "disagree": 0}, "on_each_pair's_order": {"agree": 1, "disagree": 0}, "mean_difference": 0.06, "mean_absolute_difference_as_percent_of_the_mean_size": 16.7, "mean_absolute_difference_in_changes_between_members_as_percent_of_their_mean_size": 0.0}, "CCSD(T) on a cluster against r²SCAN+rVV10": {"on_each_member's_sign": {"agree": 2, "disagree": 0}, "on_each_pair's_order": {"agree": 1, "disagree": 0}, "mean_difference": 0.195, "mean_absolute_difference_as_percent_of_the_mean_size": 54.2, "mean_absolute_difference_in_changes_between_members_as_percent_of_their_mean_size": 10.7}, "RPBE against r²SCAN+rVV10": {"on_each_member's_sign": {"agree": 2, "disagree": 0}, "on_each_pair's_order": {"agree": 1, "disagree": 0}, "mean_difference": 1.06, "mean_absolute_difference_as_percent_of_the_mean_size": 294.4, "mean_absolute_difference_in_changes_between_members_as_percent_of_their_mean_size": 14.3}, "ωB97M-V on a cluster against r²SCAN+rVV10": {"on_each_member's_sign": {"agree": 2, "disagree": 0}, "on_each_pair's_order": {"agree": 1, "disagree": 0}, "mean_difference": 0.215, "mean_absolute_difference_as_percent_of_the_mean_size": 59.7, "mean_absolute_difference_in_changes_between_members_as_percent_of_their_mean_size": 3.6}}}, {"quantity": "the adsorption energy, in eV", "methods_and_checks": ["Plane-wave PAW DFT on slabs in VASP 6.6.1, with no zero-point terms. A learned potential proposed the structures, r²SCAN+rVV10 converged them, and any other method is a single point on those. This sort of step hasn't been checked against measurements. Where 17 of our saddles' energies from the gas were set against experiments, mostly for small molecules on silicon and metals, r²SCAN+rVV10 was off by 0.38 eV on average (70% of their mean size), and too low in 16. On the same structures the error was 0.30 eV (55%) in rev-vdW-DF2, 0.28 eV (51%) in RPBE. These checks, and any counts of repeated searches, are from calculations in our DFT code, another code. On our DFT code's structures for 81 cases, VASP's barriers and energies differed from that code's by a mean 0.016 eV in r²SCAN+rVV10 (1.4% of their mean size), by 0.009 eV or less in HSE06-D3(BJ) and RPBE (under 1%), and by 0.031 eV in rev-vdW-DF2 (3%). In the 38 quickest of 64 cases that were repeated whole, r²SCAN+rVV10's values differed by a median 0.013 eV (1%). But three of those searches ended with another path or site, and had values up to fourfold, or 1.5 eV, apart. RPBE has no dispersion term, so can put a state that dispersion binds, as it does a large adsorbed molecule, far too high. The methods' agreement is therefore also counted without it. A value “on a cluster” is a hybrid's on the slab, corrected to the named method on a cluster that is cut from it, and so isn't independent of that hybrid's."], "members": [{"member": "at a surface Ge atom next to Si", "r²SCAN+rVV10": -0.4, "CCSD(T) on a cluster": -0.4, "HSE06-D3(BJ)": -0.47, "rev-vdW-DF2": -0.36, "RPBE": 0.15, "ωB97M-V on a cluster": -0.42}, {"member": "at a surface Si atom", "r²SCAN+rVV10": -0.35, "CCSD(T) on a cluster": -0.37, "HSE06-D3(BJ)": -0.44, "rev-vdW-DF2": -0.31, "RPBE": 0.15, "ωB97M-V on a cluster": -0.4}], "agreement": {"margin": 0.03, "all methods but CCSD(T) on a cluster and RPBE and ωB97M-V on a cluster": {"on_each_member's_sign": {"agree": 2, "disagree": 0}, "on_each_pair's_order": {"agree": 0, "disagree": 0, "too_close_to_tell": 1}}, "all methods": {"on_each_member's_sign": {"agree": 0, "disagree": 2}, "on_each_pair's_order": {"agree": 0, "disagree": 0, "too_close_to_tell": 1}}, "HSE06-D3(BJ) against r²SCAN+rVV10": {"on_each_member's_sign": {"agree": 2, "disagree": 0}, "on_each_pair's_order": {"agree": 0, "disagree": 0, "too_close_to_tell": 1}, "mean_difference": -0.08, "mean_absolute_difference_as_percent_of_the_mean_size": 21.3, "mean_absolute_difference_in_changes_between_members_as_percent_of_their_mean_size": 40.0}, "rev-vdW-DF2 against r²SCAN+rVV10": {"on_each_member's_sign": {"agree": 2, "disagree": 0}, "on_each_pair's_order": {"agree": 1, "disagree": 0}, "mean_difference": 0.04, "mean_absolute_difference_as_percent_of_the_mean_size": 10.7, "mean_absolute_difference_in_changes_between_members_as_percent_of_their_mean_size": 0.0}, "CCSD(T) on a cluster against r²SCAN+rVV10": {"on_each_member's_sign": {"agree": 2, "disagree": 0}, "on_each_pair's_order": {"agree": 0, "disagree": 0, "too_close_to_tell": 1}, "mean_difference": -0.01, "mean_absolute_difference_as_percent_of_the_mean_size": 2.7, "mean_absolute_difference_in_changes_between_members_as_percent_of_their_mean_size": 40.0}, "RPBE against r²SCAN+rVV10": {"on_each_member's_sign": {"agree": 0, "disagree": 2}, "on_each_pair's_order": {"agree": 0, "disagree": 0, "too_close_to_tell": 1}, "mean_difference": 0.525, "mean_absolute_difference_as_percent_of_the_mean_size": 140.0, "mean_absolute_difference_in_changes_between_members_as_percent_of_their_mean_size": 100.0}, "ωB97M-V on a cluster against r²SCAN+rVV10": {"on_each_member's_sign": {"agree": 2, "disagree": 0}, "on_each_pair's_order": {"agree": 0, "disagree": 0, "too_close_to_tell": 1}, "mean_difference": -0.035, "mean_absolute_difference_as_percent_of_the_mean_size": 9.3, "mean_absolute_difference_in_changes_between_members_as_percent_of_their_mean_size": 60.0}}}, {"quantity": "the reaction energy, in eV", "methods_and_checks": ["Plane-wave PAW DFT on slabs in VASP 6.6.1, with no zero-point terms. A learned potential proposed the structures, r²SCAN+rVV10 converged them, and any other method is a single point on those. This sort of step hasn't been checked against measurements. Where 17 of our saddles' energies from the gas were set against experiments, mostly for small molecules on silicon and metals, r²SCAN+rVV10 was off by 0.38 eV on average (70% of their mean size), and too low in 16. On the same structures the error was 0.30 eV (55%) in rev-vdW-DF2, 0.28 eV (51%) in RPBE. These checks, and any counts of repeated searches, are from calculations in our DFT code, another code. On our DFT code's structures for 81 cases, VASP's barriers and energies differed from that code's by a mean 0.016 eV in r²SCAN+rVV10 (1.4% of their mean size), by 0.009 eV or less in HSE06-D3(BJ) and RPBE (under 1%), and by 0.031 eV in rev-vdW-DF2 (3%). In the 38 quickest of 64 cases that were repeated whole, r²SCAN+rVV10's values differed by a median 0.013 eV (1%). But three of those searches ended with another path or site, and had values up to fourfold, or 1.5 eV, apart. RPBE has no dispersion term, so can put a state that dispersion binds, as it does a large adsorbed molecule, far too high. The methods' agreement is therefore also counted without it. A value “on a cluster” is a hybrid's on the slab, corrected to the named method on a cluster that is cut from it, and so isn't independent of that hybrid's."], "members": [{"member": "at a surface Ge atom next to Si", "r²SCAN+rVV10": -0.76, "CCSD(T) on a cluster": -0.77, "HSE06-D3(BJ)": -0.84, "rev-vdW-DF2": -0.47, "RPBE": 0.65, "ωB97M-V on a cluster": -0.65}, {"member": "at a surface Si atom", "r²SCAN+rVV10": -0.38, "CCSD(T) on a cluster": -0.36, "HSE06-D3(BJ)": -0.48, "rev-vdW-DF2": -0.1, "RPBE": 1.04, "ωB97M-V on a cluster": -0.25}], "agreement": {"margin": 0.03, "all methods but CCSD(T) on a cluster and RPBE and ωB97M-V on a cluster": {"on_each_member's_sign": {"agree": 2, "disagree": 0}, "on_each_pair's_order": {"agree": 1, "disagree": 0}}, "all methods": {"on_each_member's_sign": {"agree": 0, "disagree": 2}, "on_each_pair's_order": {"agree": 1, "disagree": 0}}, "HSE06-D3(BJ) against r²SCAN+rVV10": {"on_each_member's_sign": {"agree": 2, "disagree": 0}, "on_each_pair's_order": {"agree": 1, "disagree": 0}, "mean_difference": -0.09, "mean_absolute_difference_as_percent_of_the_mean_size": 15.8, "mean_absolute_difference_in_changes_between_members_as_percent_of_their_mean_size": 5.3}, "rev-vdW-DF2 against r²SCAN+rVV10": {"on_each_member's_sign": {"agree": 2, "disagree": 0}, "on_each_pair's_order": {"agree": 1, "disagree": 0}, "mean_difference": 0.285, "mean_absolute_difference_as_percent_of_the_mean_size": 50.0, "mean_absolute_difference_in_changes_between_members_as_percent_of_their_mean_size": 2.6}, "CCSD(T) on a cluster against r²SCAN+rVV10": {"on_each_member's_sign": {"agree": 2, "disagree": 0}, "on_each_pair's_order": {"agree": 1, "disagree": 0}, "mean_difference": 0.005, "mean_absolute_difference_as_percent_of_the_mean_size": 2.6, "mean_absolute_difference_in_changes_between_members_as_percent_of_their_mean_size": 7.9}, "RPBE against r²SCAN+rVV10": {"on_each_member's_sign": {"agree": 0, "disagree": 2}, "on_each_pair's_order": {"agree": 1, "disagree": 0}, "mean_difference": 1.42, "mean_absolute_difference_as_percent_of_the_mean_size": 248.2, "mean_absolute_difference_in_changes_between_members_as_percent_of_their_mean_size": 2.6}, "ωB97M-V on a cluster against r²SCAN+rVV10": {"on_each_member's_sign": {"agree": 2, "disagree": 0}, "on_each_pair's_order": {"agree": 1, "disagree": 0}, "mean_difference": 0.12, "mean_absolute_difference_as_percent_of_the_mean_size": 21.1, "mean_absolute_difference_in_changes_between_members_as_percent_of_their_mean_size": 5.3}}}]}